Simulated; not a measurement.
{"formula": "CsNa2I3", "space_group": "Immm", "property": "refractive index and optical absorption", "method": {"name": "r²SCAN+rVV10 by independent particles, moved to HSE06's gap, without excitons, local fields, phonons or spin–orbit coupling", "program": "dft", "known_error": "In our tests on 54 crystals with direct gaps over 1.2 eV, it missed the refractive index measured below the gap by 3% on average, while Abbe numbers were about a quarter too high, and absorption near the edge was often only half the measured."}, "notes": ["If p, d or f levels of I form a band edge, spin–orbit coupling mixes them, which can shrink the spread between polarisations.", "The onsets rest on HSE06's gap, which is too narrow in such halides, and leave out excitons, which lower a real edge and so take back part of that error. In our tests on five, that gap lay from 1.5 eV under the measured edge of absorption to 0.3 above it.", "The remaining notes are on the crystal's structure and ground state.", "The gap of a halide in r²SCAN+rVV10 is typically 25 to 35% too narrow, by our tests.", "With spin–orbit coupling a gap in r²SCAN+rVV10 is usually too narrow, so it needn't be nearer the real one than the gap without."], "caution": "Some of these results are doubtful; see the notes after them.", "values": {"refractive_index_at_long_wavelengths": 1.76, "electronic_permittivity": 3.11, "refractive_index_at_589_nm": 1.81, "refractive_index_at_589_nm_by_polarisation": {"along a": 1.8, "along b": 1.81, "along c": 1.81}, "birefringence_at_long_wavelengths": 0.016, "birefringence_at_589_nm": 0.018, "abbe_number": 26, "onset_of_direct_absorption_at_1_per_μm_eV": 4.72, "onset_above_band_gap_eV": 0.12, "onset_of_direct_absorption_at_10_per_μm_eV": 5.4, "direct_absorption_at_589_nm_per_μm": 0, "efficiency_of_an_ideal_solar_cell_0.5_μm_thick_by_direct_absorption_percent": 0.0}, "structure": {"cell": {"a": 4.824, "b": 6.341, "c": 16.285}, "sites": [["Cs", "2a", 0, 0, 0], ["Na", "4i", 0, 0, 0.3111], ["I", "2c", 0.5, 0.5, 0], ["I", "4j", 0.5, 0, 0.1909]], "relaxed_in": "r²SCAN+rVV10", "starting_structure": "a calculated one, made by putting other elements into a structure from the Materials Project or the Crystallography Open Database and relaxing it with the learned potential PET-OMat"}, "ground_state": {"method": "r²SCAN+rVV10", "program": "dft", "energy_above_hull_meV_per_atom": 37, "magnetic_order": "none"}, "notes_on_the_results": {"notes": ["Every transition is moved up by 0.47 eV, which makes the least direct gap 4.60 eV, as in HSE06. That is also its band gap.", "The transition across r²SCAN+rVV10's least direct gap, at Γ, is allowed: its Kane energy 2|p|²/m is 2.34 eV, as a mean over polarisations (0.00 along a, 7.0 along b and 0.00 along c).", "Some polarisation reaches 1 per μm at 4.62 eV, and at 4.93 eV all of them do, a spread of 0.31 eV. By axis, it is first reached at 4.88 eV along a, 4.62 eV along b and 4.93 eV along c.", "Up to 12 eV, the mean ε₂, smoothed by 0.1 eV, has a peak of 5.6 at 7.4 eV.", "Spin–orbit coupling, which is left out, narrows the least direct gap by 0.28 eV, and may move the onsets by as much."]}, "run_times": {"this_property": ["HSE06 single point with band energies (6 atoms, 32 k-points, bands at 4 k-points): 12 s on 16 vCPUs (Intel Xeon 6975P-C).", "r²SCAN+rVV10 single point with independent-particle optics (6 atoms, 72 k-points, 81 bands, k·p interpolation between the k-points): 50 s on 4 vCPUs (Intel Xeon).", "r²SCAN+rVV10 single point with independent-particle optics (6 atoms, 72 k-points, 1 k-point for the optics, 20 empty bands): 27 s on 4 vCPUs (Intel Xeon).", "Together these used 8.3 vCPU-minutes."]}}